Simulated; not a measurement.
{"formula": "Zn3MoN4", "space_group": "Pmn2_1", "property": "dielectric response", "method": {"name": "r²SCAN perturbation theory, at 0 K", "program": "dft", "known_error": "In our tests against measurements, in r²SCAN, electronic permittivities over 5, in transition metals' compounds, were typically 16% too high (12 crystals), and static ones under 20 in those compounds were 13% off (10, mostly measured at room temperature)."}, "notes": ["The indices and the reflectance, at normal incidence, hold well below the gap and above the vibrations, and the polarisability is by Clausius and Mossotti's relation. A single permittivity is a mean over directions, and the single index and the reflectance follow from the mean electronic permittivity. The principal indices are listed lowest first, and the birefringence is their spread.", "Tensors have x along a and y in the plane of a and b, and a Born tensor is that of the atom at its site's listed position, with a row for each direction of the field. An element's sites are numbered in the structure's order.", "The listed frequencies are harmonic, at Γ and transverse, with each degenerate set given once. Stability away from Γ wasn't calculated.", "The static permittivity is for a cell that keeps its shape, so it leaves out any part from a piezoelectric strain.", "The remaining notes are on the crystal's structure and ground state.", "The gap in r²SCAN is typically 20 to 30% too narrow, by our tests."], "values": {"static_permittivity": 14.0, "electronic_permittivity": 7.05, "ionic_permittivity": 6.95, "refractive_index": 2.66, "principal_refractive_indices": [2.603, 2.647, 2.714], "birefringence": 0.111, "reflectance_below_the_gap": 0.205, "electronic_polarisability_Å3_per_formula_unit": 15.4, "static_permittivity_tensor": [[13.7, 0, 0], [0, 12.8, 0], [0, 0, 15.6]], "electronic_permittivity_tensor": [[7.01, 0, 0], [0, 6.78, 0], [0, 0, 7.37]], "born_charges_e": [{"site": "Zn1", "mean": 2.2, "tensor": [[2.71, 0, 0], [0, 1.56, 0.18], [0, -0.62, 2.33]]}, {"site": "Zn2", "mean": 2.24, "tensor": [[1.87, -0.23, -0.38], [0.38, 2.54, 0.07], [0.45, -0.3, 2.31]]}, {"site": "Mo", "mean": 4.11, "tensor": [[4.19, 0, 0], [0, 3.59, 0], [0, 0.06, 4.54]]}, {"site": "N1", "mean": -2.56, "tensor": [[-1.62, 0, 0], [0, -3.93, -0.79], [0, -0.96, -2.13]]}, {"site": "N2", "mean": -2.68, "tensor": [[-1.59, 0, 0], [0, -1.36, -0.03], [0, -0.07, -5.1]]}, {"site": "N3", "mean": -2.77, "tensor": [[-3.71, 1.31, -0.85], [0.78, -2.47, 0.42], [-0.85, 0.39, -2.13]]}], "infrared_active_frequencies_cm-1": [114, 136, 140, 145, 151, 155, 172, 173, 174, 187, 205, 220, 234, 238, 247, 249, 417, 439, 448, 452, 454, 455, 485, 500, 507, 523, 525, 529, 665, 690, 702, 735, 745, 845, 848], "permittivity_that_each_adds": [0.01, 0.02, 0.01, 0.03, 0.0, 0.06, 0.0, 0.01, 0.01, 0.0, 0.18, 1.16, 0.66, 0.88, 0.06, 0.0, 0.0, 0.0, 0.32, 0.64, 0.38, 0.0, 0.01, 0.0, 0.28, 0.03, 0.01, 0.02, 0.91, 0.01, 0.79, 0.23, 0.23, 0.0, 0.0], "other_optical_frequencies_cm-1": [108, 114, 134, 173, 235, 410, 438, 482, 522, 724], "highest_polar_longitudinal_frequency_cm-1": 849}, "structure": {"cell": {"a": 6.499, "b": 5.623, "c": 5.296}, "sites": [["Zn", "2a", 0, 0.1669, 0], ["Zn", "4b", 0.2486, 0.3323, 0.4989], ["Mo", "2a", 0, 0.8299, 0.5], ["N", "2a", 0, 0.1429, 0.6162], ["N", "2a", 0, 0.8289, 0.1504], ["N", "4b", 0.2368, 0.6735, 0.6157]], "relaxed_in": "r²SCAN", "starting_structure": "a calculated one from the Materials Project"}, "ground_state": {"method": "r²SCAN", "program": "dft", "energy_above_hull_meV_per_atom": 0, "magnetic_order": "none"}, "notes_on_the_results": {"notes": ["Of the 6.95 that the ions add to the mean permittivity, 1.16 comes from the vibration at 220 cm⁻¹ (kinetic energy 51% Zn, 39% Mo and 10% N), 0.91 from that at 665 cm⁻¹ (82% N and 18% Mo) and 0.88 from that at 238 cm⁻¹ (57% Zn and 34% Mo). The lowest vibration that adds 0.1 or more is at 205 cm⁻¹ (88% Zn), and adds 0.18. The polar vibrations' mean frequency, weighted by what each adds and taken over inverse squares, is 307 cm⁻¹.", "The lowest optical vibration's kinetic energy is 91% Zn, and the highest one's 100% N."]}, "run_times": {"this_property": ["r²SCAN DFPT Γ-point phonons, permittivity and Born charges with their ground state (16 atoms, 96 k-points, 384-point k-mesh for the field's response in a reduced basis): 17 min on 16 vCPUs (Intel Xeon)."]}}